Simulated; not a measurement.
{"series": "On GaF₃(01-12) with one added GaF₃ unit, one Ga atom takes one C₂H₅ after another", "what_changes": "their number", "about": "These values are gathered from the members' own records, and the series may have further members that aren't given here. A pair of members is compared in the methods that have both. The methods disagree on it if two put it in opposite orders, each by more than any stated margin, and it's otherwise too close to tell if one is within that margin. Signs are counted likewise. A percentage is null where the mean size is within the margin. Agreement between methods doesn't show that they're right.", "quantities": [{"quantity": "the energy to take up the last ligand from its acid, in eV", "methods_and_checks": ["A model of a step in thermal atomic layer etching. Materials and reagents are varied systematically, so this pair needn't be a known or workable etch. Each value is the energy of its equation's right side less the left, so a large positive one is a very unfavourable step. What isn't in square brackets is a gas. Each gas is the one written molecule, though some would condense or form dimers, as those of Al and Ga do strongly. Plane-wave PAW DFT, with no zero-point terms. Learned potentials proposed the structures, r²SCAN+rVV10 converged them, and any other method is a single point on those. RPBE has no dispersion term, so can put a state that dispersion binds, as it does a large adsorbed molecule, far too high. This sort missed our check against the temperatures at which chlorosilanes and TiCl₄ begin to etch fluoride powders, which tests only an order. Over 17 cases, the energy of an atom's whole removal from one flat face in r²SCAN+rVV10 put 28 of 38 like pairs (74%) in the measured order, where the mark was 75% and chance gives 50%. Those cases rest on seven slabs, and no other ligand or sort of surface was tested. With two or more ligands on the atom, one search alone can miss a far lower form. "], "members": [{"member": "1", "note": "[surface] + C₂H₆ → [Ga with 1 C₂H₅] + HF.", "r²SCAN+rVV10": 0.54, "HSE06-D3(BJ)": 0.42, "rev-vdW-DF2": 0.32, "RPBE": 0.45, "ωB97M-V": 0.46}, {"member": "2", "note": "[Ga with 1 C₂H₅] + C₂H₆ → [Ga with 2 C₂H₅] + HF. With 2 C₂H₅, the Ga atom has moved 2.1 Å from its site.", "r²SCAN+rVV10": 1.38, "HSE06-D3(BJ)": 1.01, "rev-vdW-DF2": 1.02, "RPBE": 0.87, "ωB97M-V": 1.21}, {"member": "3", "note": "[Ga with 2 C₂H₅] + C₂H₆ → [Ga with 3 C₂H₅] + HF. With 2 C₂H₅, the Ga atom has moved 2.1 Å from its site. With 3 C₂H₅, the Ga atom has moved 2.2 Å from its site, and is already partly removed. With 3 C₂H₅, a ligand is mainly bonded to a neighbouring Ga atom. By a learned potential, the surface with 3 C₂H₅ on its Ga atom and 3 F fewer is metastable by about 1.4 eV.", "r²SCAN+rVV10": 1.88, "HSE06-D3(BJ)": 1.75, "rev-vdW-DF2": 1.65, "RPBE": 2.12, "ωB97M-V": 1.8}], "agreement": {"margin": 0.03, "all methods but RPBE": {"on_each_member's_sign": {"agree": 3, "disagree": 0}, "on_each_pair's_order": {"agree": 3, "disagree": 0}}, "all methods": {"on_each_member's_sign": {"agree": 3, "disagree": 0}, "on_each_pair's_order": {"agree": 3, "disagree": 0}}, "HSE06-D3(BJ) against r²SCAN+rVV10": {"on_each_member's_sign": {"agree": 3, "disagree": 0}, "on_each_pair's_order": {"agree": 3, "disagree": 0}, "mean_difference": -0.207, "mean_absolute_difference_as_percent_of_the_mean_size": 16.3, "mean_absolute_difference_in_changes_between_members_as_percent_of_their_mean_size": 18.7}, "rev-vdW-DF2 against r²SCAN+rVV10": {"on_each_member's_sign": {"agree": 3, "disagree": 0}, "on_each_pair's_order": {"agree": 3, "disagree": 0}, "mean_difference": -0.27, "mean_absolute_difference_as_percent_of_the_mean_size": 21.3, "mean_absolute_difference_in_changes_between_members_as_percent_of_their_mean_size": 10.4}, "ωB97M-V against r²SCAN+rVV10": {"on_each_member's_sign": {"agree": 3, "disagree": 0}, "on_each_pair's_order": {"agree": 3, "disagree": 0}, "mean_difference": -0.11, "mean_absolute_difference_as_percent_of_the_mean_size": 8.7, "mean_absolute_difference_in_changes_between_members_as_percent_of_their_mean_size": 6.7}, "RPBE against r²SCAN+rVV10": {"on_each_member's_sign": {"agree": 3, "disagree": 0}, "on_each_pair's_order": {"agree": 3, "disagree": 0}, "mean_difference": -0.12, "mean_absolute_difference_as_percent_of_the_mean_size": 22.1, "mean_absolute_difference_in_changes_between_members_as_percent_of_their_mean_size": 56.0}}}, {"quantity": "the energy for the atom to leave with its ligands, in eV", "methods_and_checks": ["A model of a step in thermal atomic layer etching. Materials and reagents are varied systematically, so this pair needn't be a known or workable etch. Each value is the energy of its equation's right side less the left, so a large positive one is a very unfavourable step. What isn't in square brackets is a gas. Each gas is the one written molecule, though some would condense or form dimers, as those of Al and Ga do strongly. Plane-wave PAW DFT, with no zero-point terms. Learned potentials proposed the structures, r²SCAN+rVV10 converged them, and any other method is a single point on those. RPBE has no dispersion term, so can put a state that dispersion binds, as it does a large adsorbed molecule, far too high. This sort missed our check against the temperatures at which chlorosilanes and TiCl₄ begin to etch fluoride powders, which tests only an order. Over 17 cases, the energy of an atom's whole removal from one flat face in r²SCAN+rVV10 put 28 of 38 like pairs (74%) in the measured order, where the mark was 75% and chance gives 50%. Those cases rest on seven slabs, and no other ligand or sort of surface was tested. With two or more ligands on the atom, one search alone can miss a far lower form. "], "members": [{"member": "1", "note": "[Ga with 1 C₂H₅] → [vacancy] + GaF₂(C₂H₅).", "r²SCAN+rVV10": 3.05, "HSE06-D3(BJ)": 2.56, "rev-vdW-DF2": 2.33, "RPBE": 1.04, "ωB97M-V": 2.88}, {"member": "2", "note": "[Ga with 2 C₂H₅] → [vacancy] + GaF(C₂H₅)₂. With 2 C₂H₅, the Ga atom has moved 2.1 Å from its site.", "r²SCAN+rVV10": 2.84, "HSE06-D3(BJ)": 2.61, "rev-vdW-DF2": 2.4, "RPBE": 1.32, "ωB97M-V": 2.76}, {"member": "3", "note": "[Ga with 3 C₂H₅] → [vacancy] + Ga(C₂H₅)₃. With 3 C₂H₅, the Ga atom has moved 2.2 Å from its site, and is already partly removed. With 3 C₂H₅, a ligand is mainly bonded to a neighbouring Ga atom. By a learned potential, the surface with 3 C₂H₅ on its Ga atom and 3 F fewer is metastable by about 1.4 eV.", "r²SCAN+rVV10": 2.41, "HSE06-D3(BJ)": 2.2, "rev-vdW-DF2": 2.15, "RPBE": 0.67, "ωB97M-V": 2.34}], "agreement": {"margin": 0.03, "all methods but RPBE": {"on_each_member's_sign": {"agree": 3, "disagree": 0}, "on_each_pair's_order": {"agree": 2, "disagree": 1}}, "all methods": {"on_each_member's_sign": {"agree": 3, "disagree": 0}, "on_each_pair's_order": {"agree": 2, "disagree": 1}}, "HSE06-D3(BJ) against r²SCAN+rVV10": {"on_each_member's_sign": {"agree": 3, "disagree": 0}, "on_each_pair's_order": {"agree": 2, "disagree": 1}, "mean_difference": -0.31, "mean_absolute_difference_as_percent_of_the_mean_size": 11.2, "mean_absolute_difference_in_changes_between_members_as_percent_of_their_mean_size": 43.7}, "rev-vdW-DF2 against r²SCAN+rVV10": {"on_each_member's_sign": {"agree": 3, "disagree": 0}, "on_each_pair's_order": {"agree": 2, "disagree": 1}, "mean_difference": -0.473, "mean_absolute_difference_as_percent_of_the_mean_size": 17.1, "mean_absolute_difference_in_changes_between_members_as_percent_of_their_mean_size": 71.9}, "ωB97M-V against r²SCAN+rVV10": {"on_each_member's_sign": {"agree": 3, "disagree": 0}, "on_each_pair's_order": {"agree": 3, "disagree": 0}, "mean_difference": -0.107, "mean_absolute_difference_as_percent_of_the_mean_size": 3.9, "mean_absolute_difference_in_changes_between_members_as_percent_of_their_mean_size": 15.6}, "RPBE against r²SCAN+rVV10": {"on_each_member's_sign": {"agree": 3, "disagree": 0}, "on_each_pair's_order": {"agree": 2, "disagree": 1}, "mean_difference": -1.76, "mean_absolute_difference_as_percent_of_the_mean_size": 63.5, "mean_absolute_difference_in_changes_between_members_as_percent_of_their_mean_size": 76.6}}}, {"quantity": "the energy of the whole removal from this site, in eV", "methods_and_checks": ["A model of a step in thermal atomic layer etching. Materials and reagents are varied systematically, so this pair needn't be a known or workable etch. Each value is the energy of its equation's right side less the left, so a large positive one is a very unfavourable step. What isn't in square brackets is a gas. Each gas is the one written molecule, though some would condense or form dimers, as those of Al and Ga do strongly. Plane-wave PAW DFT, with no zero-point terms. Learned potentials proposed the structures, r²SCAN+rVV10 converged them, and any other method is a single point on those. RPBE has no dispersion term, so can put a state that dispersion binds, as it does a large adsorbed molecule, far too high. This sort missed our check against the temperatures at which chlorosilanes and TiCl₄ begin to etch fluoride powders, which tests only an order. Over 17 cases, the energy of an atom's whole removal from one flat face in r²SCAN+rVV10 put 28 of 38 like pairs (74%) in the measured order, where the mark was 75% and chance gives 50%. Those cases rest on seven slabs, and no other ligand or sort of surface was tested. With two or more ligands on the atom, one search alone can miss a far lower form. "], "members": [{"member": "1", "note": "[surface] + C₂H₆ → [vacancy] + GaF₂(C₂H₅) + HF.", "r²SCAN+rVV10": 3.59, "HSE06-D3(BJ)": 2.99, "rev-vdW-DF2": 2.65, "RPBE": 1.5, "ωB97M-V": 3.33}, {"member": "2", "note": "[surface] + 2 C₂H₆ → [vacancy] + GaF(C₂H₅)₂ + 2 HF.", "r²SCAN+rVV10": 4.75, "HSE06-D3(BJ)": 4.04, "rev-vdW-DF2": 3.74, "RPBE": 2.64, "ωB97M-V": 4.43}, {"member": "3", "note": "[surface] + 3 C₂H₆ → [vacancy] + Ga(C₂H₅)₃ + 3 HF.", "r²SCAN+rVV10": 6.2, "HSE06-D3(BJ)": 5.38, "rev-vdW-DF2": 5.14, "RPBE": 4.11, "ωB97M-V": 5.8}], "agreement": {"margin": 0.03, "all methods but RPBE": {"on_each_member's_sign": {"agree": 3, "disagree": 0}, "on_each_pair's_order": {"agree": 3, "disagree": 0}}, "all methods": {"on_each_member's_sign": {"agree": 3, "disagree": 0}, "on_each_pair's_order": {"agree": 3, "disagree": 0}}, "HSE06-D3(BJ) against r²SCAN+rVV10": {"on_each_member's_sign": {"agree": 3, "disagree": 0}, "on_each_pair's_order": {"agree": 3, "disagree": 0}, "mean_difference": -0.71, "mean_absolute_difference_as_percent_of_the_mean_size": 14.6, "mean_absolute_difference_in_changes_between_members_as_percent_of_their_mean_size": 8.4}, "rev-vdW-DF2 against r²SCAN+rVV10": {"on_each_member's_sign": {"agree": 3, "disagree": 0}, "on_each_pair's_order": {"agree": 3, "disagree": 0}, "mean_difference": -1.0, "mean_absolute_difference_as_percent_of_the_mean_size": 20.7, "mean_absolute_difference_in_changes_between_members_as_percent_of_their_mean_size": 4.6}, "ωB97M-V against r²SCAN+rVV10": {"on_each_member's_sign": {"agree": 3, "disagree": 0}, "on_each_pair's_order": {"agree": 3, "disagree": 0}, "mean_difference": -0.327, "mean_absolute_difference_as_percent_of_the_mean_size": 6.7, "mean_absolute_difference_in_changes_between_members_as_percent_of_their_mean_size": 5.4}, "RPBE against r²SCAN+rVV10": {"on_each_member's_sign": {"agree": 3, "disagree": 0}, "on_each_pair's_order": {"agree": 3, "disagree": 0}, "mean_difference": -2.1, "mean_absolute_difference_as_percent_of_the_mean_size": 43.3, "mean_absolute_difference_in_changes_between_members_as_percent_of_their_mean_size": 0.8}}}, {"quantity": "the energy of the whole removal from the bulk crystal, in eV", "methods_and_checks": ["A model of a step in thermal atomic layer etching. Materials and reagents are varied systematically, so this pair needn't be a known or workable etch. Each value is the energy of its equation's right side less the left, so a large positive one is a very unfavourable step. What isn't in square brackets is a gas. Each gas is the one written molecule, though some would condense or form dimers, as those of Al and Ga do strongly. Plane-wave PAW DFT, with no zero-point terms. Learned potentials proposed the structures, r²SCAN+rVV10 converged them, and any other method is a single point on those. RPBE has no dispersion term, so can put a state that dispersion binds, as it does a large adsorbed molecule, far too high. This sort missed our check against the temperatures at which chlorosilanes and TiCl₄ begin to etch fluoride powders, which tests only an order. Over 17 cases, the energy of an atom's whole removal from one flat face in r²SCAN+rVV10 put 28 of 38 like pairs (74%) in the measured order, where the mark was 75% and chance gives 50%. Those cases rest on seven slabs, and no other ligand or sort of surface was tested. With two or more ligands on the atom, one search alone can miss a far lower form. "], "members": [{"member": "1", "note": "[Ga's share of the crystal] + C₂H₆ → GaF₂(C₂H₅) + HF.", "r²SCAN+rVV10": 3.52, "HSE06-D3(BJ)": 3.03, "rev-vdW-DF2": 2.71, "RPBE": 1.69, "ωB97M-V": 3.29}, {"member": "2", "note": "[Ga's share of the crystal] + 2 C₂H₆ → GaF(C₂H₅)₂ + 2 HF.", "r²SCAN+rVV10": 4.68, "HSE06-D3(BJ)": 4.08, "rev-vdW-DF2": 3.8, "RPBE": 2.83, "ωB97M-V": 4.38}, {"member": "3", "note": "[Ga's share of the crystal] + 3 C₂H₆ → Ga(C₂H₅)₃ + 3 HF.", "r²SCAN+rVV10": 6.13, "HSE06-D3(BJ)": 5.42, "rev-vdW-DF2": 5.2, "RPBE": 4.3, "ωB97M-V": 5.75}], "agreement": {"margin": 0.03, "all methods but RPBE": {"on_each_member's_sign": {"agree": 3, "disagree": 0}, "on_each_pair's_order": {"agree": 3, "disagree": 0}}, "all methods": {"on_each_member's_sign": {"agree": 3, "disagree": 0}, "on_each_pair's_order": {"agree": 3, "disagree": 0}}, "HSE06-D3(BJ) against r²SCAN+rVV10": {"on_each_member's_sign": {"agree": 3, "disagree": 0}, "on_each_pair's_order": {"agree": 3, "disagree": 0}, "mean_difference": -0.6, "mean_absolute_difference_as_percent_of_the_mean_size": 12.6, "mean_absolute_difference_in_changes_between_members_as_percent_of_their_mean_size": 8.4}, "rev-vdW-DF2 against r²SCAN+rVV10": {"on_each_member's_sign": {"agree": 3, "disagree": 0}, "on_each_pair's_order": {"agree": 3, "disagree": 0}, "mean_difference": -0.873, "mean_absolute_difference_as_percent_of_the_mean_size": 18.3, "mean_absolute_difference_in_changes_between_members_as_percent_of_their_mean_size": 4.6}, "ωB97M-V against r²SCAN+rVV10": {"on_each_member's_sign": {"agree": 3, "disagree": 0}, "on_each_pair's_order": {"agree": 3, "disagree": 0}, "mean_difference": -0.303, "mean_absolute_difference_as_percent_of_the_mean_size": 6.4, "mean_absolute_difference_in_changes_between_members_as_percent_of_their_mean_size": 5.7}, "RPBE against r²SCAN+rVV10": {"on_each_member's_sign": {"agree": 3, "disagree": 0}, "on_each_pair's_order": {"agree": 3, "disagree": 0}, "mean_difference": -1.84, "mean_absolute_difference_as_percent_of_the_mean_size": 38.5, "mean_absolute_difference_in_changes_between_members_as_percent_of_their_mean_size": 0.8}}}, {"quantity": "the energy to take up the last ligand from another reagent, in eV", "methods_and_checks": ["A model of a step in thermal atomic layer etching. Materials and reagents are varied systematically, so this pair needn't be a known or workable etch. Each value is the energy of its equation's right side less the left, so a large positive one is a very unfavourable step. What isn't in square brackets is a gas. Each gas is the one written molecule, though some would condense or form dimers, as those of Al and Ga do strongly. Plane-wave PAW DFT, with no zero-point terms. Learned potentials proposed the structures, r²SCAN+rVV10 converged them, and any other method is a single point on those. RPBE has no dispersion term, so can put a state that dispersion binds, as it does a large adsorbed molecule, far too high. This sort missed our check against the temperatures at which chlorosilanes and TiCl₄ begin to etch fluoride powders, which tests only an order. Over 17 cases, the energy of an atom's whole removal from one flat face in r²SCAN+rVV10 put 28 of 38 like pairs (74%) in the measured order, where the mark was 75% and chance gives 50%. Those cases rest on seven slabs, and no other ligand or sort of surface was tested. With two or more ligands on the atom, one search alone can miss a far lower form. "], "members": [{"member": "1", "note": "[surface] + Zn(C₂H₅)₂ → [Ga with 1 C₂H₅] + ZnF(C₂H₅).", "r²SCAN+rVV10": -0.78, "HSE06-D3(BJ)": -0.79, "rev-vdW-DF2": -0.95, "RPBE": -0.83, "ωB97M-V": -0.81}, {"member": "2", "note": "[Ga with 1 C₂H₅] + Zn(C₂H₅)₂ → [Ga with 2 C₂H₅] + ZnF(C₂H₅). With 2 C₂H₅, the Ga atom has moved 2.1 Å from its site.", "r²SCAN+rVV10": 0.06, "HSE06-D3(BJ)": -0.21, "rev-vdW-DF2": -0.24, "RPBE": -0.42, "ωB97M-V": -0.05}, {"member": "3", "note": "[Ga with 2 C₂H₅] + Zn(C₂H₅)₂ → [Ga with 3 C₂H₅] + ZnF(C₂H₅). With 2 C₂H₅, the Ga atom has moved 2.1 Å from its site. With 3 C₂H₅, the Ga atom has moved 2.2 Å from its site, and is already partly removed. With 3 C₂H₅, a ligand is mainly bonded to a neighbouring Ga atom. By a learned potential, the surface with 3 C₂H₅ on its Ga atom and 3 F fewer is metastable by about 1.4 eV.", "r²SCAN+rVV10": 0.56, "HSE06-D3(BJ)": 0.53, "rev-vdW-DF2": 0.39, "RPBE": 0.84, "ωB97M-V": 0.53}], "agreement": {"margin": 0.03, "all methods but RPBE": {"on_each_member's_sign": {"agree": 2, "disagree": 1}, "on_each_pair's_order": {"agree": 3, "disagree": 0}}, "all methods": {"on_each_member's_sign": {"agree": 2, "disagree": 1}, "on_each_pair's_order": {"agree": 3, "disagree": 0}}, "HSE06-D3(BJ) against r²SCAN+rVV10": {"on_each_member's_sign": {"agree": 2, "disagree": 1}, "on_each_pair's_order": {"agree": 3, "disagree": 0}, "mean_difference": -0.103, "mean_absolute_difference_as_percent_of_the_mean_size": 22.1, "mean_absolute_difference_in_changes_between_members_as_percent_of_their_mean_size": 19.4}, "rev-vdW-DF2 against r²SCAN+rVV10": {"on_each_member's_sign": {"agree": 2, "disagree": 1}, "on_each_pair's_order": {"agree": 3, "disagree": 0}, "mean_difference": -0.213, "mean_absolute_difference_as_percent_of_the_mean_size": 45.7, "mean_absolute_difference_in_changes_between_members_as_percent_of_their_mean_size": 9.7}, "ωB97M-V against r²SCAN+rVV10": {"on_each_member's_sign": {"agree": 2, "disagree": 1}, "on_each_pair's_order": {"agree": 3, "disagree": 0}, "mean_difference": -0.0567, "mean_absolute_difference_as_percent_of_the_mean_size": 12.1, "mean_absolute_difference_in_changes_between_members_as_percent_of_their_mean_size": 6.0}, "RPBE against r²SCAN+rVV10": {"on_each_member's_sign": {"agree": 2, "disagree": 1}, "on_each_pair's_order": {"agree": 3, "disagree": 0}, "mean_difference": -0.0833, "mean_absolute_difference_as_percent_of_the_mean_size": 57.9, "mean_absolute_difference_in_changes_between_members_as_percent_of_their_mean_size": 56.7}}}, {"quantity": "the energy of the whole removal from this site by that reagent, in eV", "methods_and_checks": ["A model of a step in thermal atomic layer etching. Materials and reagents are varied systematically, so this pair needn't be a known or workable etch. Each value is the energy of its equation's right side less the left, so a large positive one is a very unfavourable step. What isn't in square brackets is a gas. Each gas is the one written molecule, though some would condense or form dimers, as those of Al and Ga do strongly. Plane-wave PAW DFT, with no zero-point terms. Learned potentials proposed the structures, r²SCAN+rVV10 converged them, and any other method is a single point on those. RPBE has no dispersion term, so can put a state that dispersion binds, as it does a large adsorbed molecule, far too high. This sort missed our check against the temperatures at which chlorosilanes and TiCl₄ begin to etch fluoride powders, which tests only an order. Over 17 cases, the energy of an atom's whole removal from one flat face in r²SCAN+rVV10 put 28 of 38 like pairs (74%) in the measured order, where the mark was 75% and chance gives 50%. Those cases rest on seven slabs, and no other ligand or sort of surface was tested. With two or more ligands on the atom, one search alone can miss a far lower form. "], "members": [{"member": "1", "note": "[surface] + Zn(C₂H₅)₂ → [vacancy] + GaF₂(C₂H₅) + ZnF(C₂H₅).", "r²SCAN+rVV10": 2.27, "HSE06-D3(BJ)": 1.77, "rev-vdW-DF2": 1.38, "RPBE": 0.22, "ωB97M-V": 2.07}, {"member": "2", "note": "[surface] + 2 Zn(C₂H₅)₂ → [vacancy] + GaF(C₂H₅)₂ + 2 ZnF(C₂H₅).", "r²SCAN+rVV10": 2.12, "HSE06-D3(BJ)": 1.61, "rev-vdW-DF2": 1.21, "RPBE": 0.07, "ωB97M-V": 1.91}, {"member": "3", "note": "[surface] + 3 Zn(C₂H₅)₂ → [vacancy] + Ga(C₂H₅)₃ + 3 ZnF(C₂H₅).", "r²SCAN+rVV10": 2.25, "HSE06-D3(BJ)": 1.72, "rev-vdW-DF2": 1.34, "RPBE": 0.26, "ωB97M-V": 2.01}], "agreement": {"margin": 0.03, "all methods but RPBE": {"on_each_member's_sign": {"agree": 3, "disagree": 0}, "on_each_pair's_order": {"agree": 2, "disagree": 0, "too_close_to_tell": 1}}, "all methods": {"on_each_member's_sign": {"agree": 3, "disagree": 0}, "on_each_pair's_order": {"agree": 2, "disagree": 1}}, "HSE06-D3(BJ) against r²SCAN+rVV10": {"on_each_member's_sign": {"agree": 3, "disagree": 0}, "on_each_pair's_order": {"agree": 2, "disagree": 0, "too_close_to_tell": 1}, "mean_difference": -0.513, "mean_absolute_difference_as_percent_of_the_mean_size": 23.2, "mean_absolute_difference_in_changes_between_members_as_percent_of_their_mean_size": 20.0}, "rev-vdW-DF2 against r²SCAN+rVV10": {"on_each_member's_sign": {"agree": 3, "disagree": 0}, "on_each_pair's_order": {"agree": 2, "disagree": 0, "too_close_to_tell": 1}, "mean_difference": -0.903, "mean_absolute_difference_as_percent_of_the_mean_size": 40.8, "mean_absolute_difference_in_changes_between_members_as_percent_of_their_mean_size": 13.3}, "ωB97M-V against r²SCAN+rVV10": {"on_each_member's_sign": {"agree": 3, "disagree": 0}, "on_each_pair's_order": {"agree": 2, "disagree": 0, "too_close_to_tell": 1}, "mean_difference": -0.217, "mean_absolute_difference_as_percent_of_the_mean_size": 9.8, "mean_absolute_difference_in_changes_between_members_as_percent_of_their_mean_size": 26.7}, "RPBE against r²SCAN+rVV10": {"on_each_member's_sign": {"agree": 3, "disagree": 0}, "on_each_pair's_order": {"agree": 2, "disagree": 0, "too_close_to_tell": 1}, "mean_difference": -2.03, "mean_absolute_difference_as_percent_of_the_mean_size": 91.7, "mean_absolute_difference_in_changes_between_members_as_percent_of_their_mean_size": 40.0}}}]}